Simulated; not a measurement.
{"formula": "Na2CuGaF7", "space_group": "C2/c", "property": "Bader charges", "method": {"name": "r²SCAN+U (U = 3 eV on Cu), with Bader's analysis of the density", "program": "our DFT code", "known_error": "In our tests on over 100 crystals, our DFT code's and VASP's mean charges of an element differed by 0.01 e in the median, and by about 0.3 e at most, in perchlorates, where our DFT code's match a calculation with all the electrons."}, "notes": ["Sites are numbered by element in the order of the structure's list, and are given only where an element's atoms differ by 0.05 e or more.", "A Bader charge is not an oxidation state: in a salt it's usually smaller, and in an alloy it also counts how the atoms share the space.", "Our own script averages the atoms' charges, and gives any maximum of the density on a bond between two like atoms of a non-metal or metalloid to those atoms.", "The remaining notes are on the crystal's structure and ground state.", "In our tests on five chlorides and bromides, the gap in r²SCAN with a U was up to 1.5 eV too narrow. We have tested no fluoride, whose gap may be several eV too narrow.", "r²SCAN+U can choose the wrong magnetic order, or give one to a crystal that really has none."], "structure": {"cell": {"a": 12.389, "b": 7.251, "c": 12.79, "beta": 110.35}, "sites": [["Na", "4a", 0, 0, 0], ["Na", "4e", 0, 0.2303, 0.25], ["Na", "8f", 0.2469, 0.4572, 0.2504], ["Cu", "4b", 0, 0.5, 0], ["Cu", "4c", 0.25, 0.25, 0], ["Ga", "4d", 0.25, 0.25, 0.5], ["Ga", "4e", 0, 0.7586, 0.25], ["F", "8f", 0.0462, 0.0519, 0.6742], ["F", "8f", 0.0507, 0.43, 0.6775], ["F", "8f", 0.0917, 0.3106, 0.4599], ["F", "8f", 0.1218, 0.3276, 0.0522], ["F", "8f", 0.1567, 0.2352, 0.8488], ["F", "8f", 0.2057, 0.0173, 0.5363], ["F", "8f", 0.212, 0.1941, 0.3452]], "relaxed_in": "r²SCAN+U (U = 3 eV on Cu)", "starting_structure": "a calculated one from the Materials Project"}, "values": {"mean_charges_e": {"Na": 0.92, "Cu": 1.47, "Ga": 2.2, "F": -0.79}, "charges_of_unlike_sites_e": {"F1": -0.81, "F2": -0.79, "F3": -0.77, "F4": -0.76, "F5": -0.76, "F6": -0.79, "F7": -0.82}, "mean_basin_volumes_Å3": {"Na": 8.9, "Cu": 8.7, "Ga": 6.5, "F": 14.5}}, "ground_state": {"method": "r²SCAN+U", "program": "our DFT code", "energy_above_hull_meV_per_atom": 6, "magnetic_order": "antiferromagnetic"}, "run_times": {"this_property": ["Our DFT code, r²SCAN+U single point with Bader charges (44 atoms, 72 k-points, spin-polarised): 2.3 min on 16 vCPUs (AMD EPYC)."]}}